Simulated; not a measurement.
{"formula": "Cs2HfF6", "space_group": "P-3m1", "property": "electronic permittivity and Born charges", "method": {"name": "HSE06 perturbation theory, with the ions held, on the structure from r²SCAN", "program": "dft", "known_error": "In our tests of HSE06 on 19 crystals without moments, the electronic permittivity was typically 2% from the measured one, and at worst 35% too low."}, "notes": ["The indices and the reflectance, at normal incidence, hold well below the gap and above the vibrations, and the polarisability is by Clausius and Mossotti's relation. A single permittivity is a mean over directions, and the single index and the reflectance follow from the mean electronic permittivity. The principal indices are listed lowest first, and the birefringence is their spread.", "Tensors have x along a and y in the plane of a and b, and a Born tensor is that of the atom at its site's listed position, with a row for each direction of the field.", "The structure's stability wasn't tested in HSE06.", "The values leave out spin–orbit coupling.", "The remaining notes are on the crystal's structure and ground state.", "The gap of a halide in r²SCAN is typically 25 to 35% too narrow, by our tests."], "caution": "The crystal's structure or ground state is in some doubt; see the notes after the results.", "values": {"electronic_permittivity": 2.18, "refractive_index": 1.48, "principal_refractive_indices": [1.462, 1.484, 1.484], "birefringence": 0.022, "reflectance_below_the_gap": 0.037, "electronic_polarisability_Å3_per_formula_unit": 11.8, "electronic_permittivity_tensor": [[2.2, 0, 0], [0, 2.2, 0], [0, 0, 2.14]], "born_charges_e": [{"site": "Cs", "mean": 1.36, "tensor": [[1.37, 0, 0], [0, 1.37, 0], [0, 0, 1.33]]}, {"site": "Hf", "mean": 4.39, "tensor": [[4.52, 0, 0], [0, 4.52, 0], [0, 0, 4.14]]}, {"site": "F", "mean": -1.18, "tensor": [[-1.36, 0.26, 0.43], [0.26, -1.06, -0.25], [0.43, -0.25, -1.13]]}]}, "structure": {"cell": {"a": 6.382, "c": 4.982}, "sites": [["Cs", "2d", "1/3", "2/3", 0.3033], ["Hf", "1a", 0, 0, 0], ["F", "6i", 0.1514, 0.8486, 0.7778]], "relaxed_in": "r²SCAN", "starting_structure": "a measured one from the Crystallography Open Database"}, "ground_state": {"method": "r²SCAN", "program": "dft", "energy_above_hull_meV_per_atom": 0, "magnetic_order": "none"}, "notes_on_the_results": {"notes": ["The remaining notes are on the crystal's structure and ground state.", "Learned potentials relaxed some other structures of this formula and put them higher, and DFT didn't calculate them, so one may still be lower."]}, "run_times": {"this_property": ["HSE06 single point (9 atoms, 18 k-points): 8 s on 16 vCPUs (Intel Xeon).", "HSE06 DFPT permittivity and Born charges with their ground state (9 atoms, 18 k-points, further k-points of its own for the field's response): 31 s on 16 vCPUs (Intel Xeon).", "Together these used 10 vCPU-minutes."]}}